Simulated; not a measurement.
{"subject": "Diffusion of one Ru adatom on one layer of pseudomorphic Ru on Ir(111)", "series": ["Adatoms on one layer of pseudomorphic Ru on Ir(111), in which the adatom changes", "Ru adatoms on Ir(111), with a pseudomorphic cap beneath them, in which the cap changes"], "substrate": "The cell has Ir₄₈Ru₁₆ and one adatom, in 10.84 × 10.84 Å at 60°, and is 22.1 Å high. It was cut from the fcc crystal (a = 3.834 Å in r²SCAN+rVV10), with close-packed rows along x, and its lowest 32 atoms are held. The added element's arrangement is a chosen model, begun on the sites that continue the metal's own stacking, and wasn't compared with others, such as mixed, clustered or misfitted ones. The clean slab was relaxed in each semilocal method, also from one random shake, which found nothing lower by over 0.02 eV. No other reconstruction was tried, whatever the real face does.", "method": {"r²SCAN+rVV10": "Plane-wave PAW in the DFT code, with a cutoff of 570 eV (the middle of a smooth one), 3 × 3 k-points centred on Γ, Gaussian smearing of 0.15 eV extrapolated to zero, and a dipole correction. Spin is collinear, with a free moment. Each site and saddle is converged to 0.03 eV/Å on DFT's own forces, and each saddle's DFT curvature along its path is negative or nearly zero, unless a doubt says otherwise. Forces had an SCF tolerance of 1e-6 eV an atom, which is looser than the default. Each energy had the default, and the program's search for lower electronic states.", "PBEsol": "Converged in the same way at its own lattice constant (-0.1%), with a cutoff of 420 eV. Its points began at r²SCAN+rVV10's, and it had no search of its own for other sites or paths.", "RPBE": "Converged in the same way at its own lattice constant (+1.4%), with a cutoff of 420 eV. Its points began at r²SCAN+rVV10's, and it had no search of its own for other sites or paths.", "search": "The learned potential PET-MAD-S v1.6.0 and then PET-OMAD-S v1.0.0, corrected to this case's 14 r²SCAN+rVV10 points, proposed the structures. From 6 unlike places it found 2 sites and traced 2 paths between sites, and 4 exchanges with one surface atom, of which DFT followed the lowest if it came within about 0.6 eV of the hops. Every energy here is DFT's, but which sites a saddle joins, and the stability of each point in other directions, rest on that corrected potential. An exchange that DFT didn't follow can still end far below the adatom's lowest site.", "left_out": "The energies have no zero-point or thermal part, and no spin–orbit coupling. The cell is neutral, and the surface has no defects but those named."}, "known_errors": ["No measurement on a strained, capped, alloyed or partly covered metal was compared. Against 87 measured barriers on flat faces, mostly of metals, r²SCAN+rVV10's median error is 26% (0.08 eV), more often too high than too low, which misses our mark of 20%. Between cases that share an adatom or a substrate and differ by over 0.1 eV, it has the right order in 169 of 186 pairs, with a mean error of 47% of the mean difference. The measurements have errors too, and those of different laboratories sometimes differ severalfold. On the 67 that all three have, the median errors are 25% in r²SCAN+rVV10, 26% in PBEsol and 19% in RPBE.", "Against 26 measured adsorption energies of metal atoms, nearly all on metals, r²SCAN+rVV10's median error is 26% (0.53 eV; always guessing the measured median gives 15%), and it binds too strongly in 21. That misses our mark of 10%.", "A harder search from other starts, begun on another potential, was made for 24 random cases of this sort. It changed none of 31 barriers by over 0.03 eV, and 2 more had a value in only one of the searches. Rearranged structures are only met by chance, and it met one over 0.1 eV below the usual search's lowest in 1 of those cases. In one its lowest site was 1.6 eV (20%) higher.", "In 15 random cases on flat metals, two more layers with a finer k-mesh and more vacuum changed barriers by a mean of 0.01 eV (2% of their mean size) and at most 0.03 eV, and adsorption energies by a mean of 0.04 eV (1% or less of their mean size) and at most 0.14 eV. In 1 case the larger cell gave no barrier. In one more the two cells' lowest sites were unlike structures, 2.8 eV apart.", "In 11 random cases on flat metals, a wider cell changed barriers by a mean of 0.01 eV (3% of their mean size) and at most 0.07 eV, and adsorption energies by a mean of 0.04 eV (1% of their mean size) and at most 0.11 eV. In one more the two cells' lowest sites were unlike structures, 1.1 eV apart."], "meanings": "An adsorption energy is from the clean slab and the free atom, and is negative where the atom binds. A barrier for hopping is the highest saddle on the lowest route that was found from the adatom's lowest site to a copy of it, less that site's energy. A structure counts as rearranged, and not as a site, if an atom of the slab has left its place, or if the adatom lies over 2 Å below where it would touch the slab from above (by covalent radii).", "energies_eV": {"barrier for hopping, in the easiest direction": {"r²SCAN+rVV10": 0.485, "PBEsol": 0.576, "RPBE": 0.519}, "adsorption energy": {"r²SCAN+rVV10": -5.671, "PBEsol": -6.657, "RPBE": -5.158}}, "agreement_between_methods": ["The barrier for hopping spans 0.091 eV among these 3 methods, or 17% of their mean size.", "The adsorption energy spans 1.499 eV among these 3 methods, or 26% of their mean size.", "They agree on the sign of each energy that more than one of them gives."], "rates_per_second": {"about": "At 25, 100, 250 and 400 °C, for crossing one copy of that saddle from the site that its barrier counts from, by transition-state theory with no tunnelling or recrossing. Every method takes r²SCAN+rVV10's prefactors, which treat the adatom alone, on a held slab, as a quantum harmonic oscillator. The prefactors haven't been checked against measurements, and an error of 0.1 eV in a barrier changes a rate 49-fold at 25 °C and 5.6-fold at 400 °C.", "hopping, in the easiest direction": {"prefactor": "3.2e12, 3.2e12, 3.2e12, 3.2e12 (from vibrations of 3.5, 3.5 and 5.1 THz at the site, and 3.7 and 5.4 THz across the saddle)", "r²SCAN+rVV10": "2.0e4, 9.0e5, 6.8e7, 7.5e8", "PBEsol": "5.9e2, 5.3e4, 9.0e6, 1.6e8", "RPBE": "5.4e3, 3.1e5, 3.2e7, 4.2e8", "fastest_over_slowest": "35, 17, 7.5, 4.8"}}, "routes_in_r²SCAN+rVV10": {"barrier for hopping, in the easiest direction": "Routes of this height span the whole plane. On the corrected potential one of them has 2 moves, of 1.6 and 1.6 Å, and advances by (1.4, -2.3) Å."}, "sites_and_saddles_in_r²SCAN+rVV10": {"lowest site": {"place": "an hcp hollow (above an atom of the second layer)", "nearest_neighbours_A": "3 Ru at 2.36", "height_over_the_clean_slab's_outermost_atom_A": 1.66, "most_displaced_atom_of_the_slab": "Ru, by 0.17 Å", "adatom's_Bader_charge_e": -0.03, "adatom's_Hirshfeld_moment_muB": 0.67, "cell's_moment_muB": 0.84, "change_in_the_work_function_eV": -0.48, "atoms_around_the_adatom_A": "Ru 0.00 0.00 0.00; Ru 1.49 0.86 -1.61; Ru 0.00 -1.73 -1.61; Ru -1.50 0.86 -1.61; Ru 2.73 -1.58 -1.66; Ru 0.00 3.15 -1.66; Ru -2.73 -1.58 -1.66; Ir 0.00 0.00 -3.77"}, "saddle of the hop": {"energy_over_the_lowest_site_eV": 0.485, "place": "0.3 Å from a bridge", "nearest_neighbours_A": "2 Ru at 2.34, 1 Ru at 2.72", "height_over_the_clean_slab's_outermost_atom_A": 1.82, "most_displaced_atom_of_the_slab": "Ru, by 0.17 Å", "adatom's_Bader_charge_e": 0.03, "adatom's_Hirshfeld_moment_muB": 1.75, "cell's_moment_muB": 1.99, "change_in_the_work_function_eV": -0.51, "adatom's_rough_share_of_the_motion_along_the_path": 0.86, "atoms_around_the_adatom_A": "Ru 0.00 0.00 0.00; Ru -0.55 1.42 -1.77; Ru 0.96 -1.19 -1.77; Ru -1.80 -1.04 -1.75; Ru 2.28 1.32 -1.79; Ru -3.18 1.31 -1.81; Ru -0.45 -3.41 -1.81; Ir 0.91 0.53 -3.93; Ru 0.91 3.67 -1.83; Ru 3.63 -1.05 -1.83"}, "other site 1": {"energy_over_the_lowest_site_eV": 0.334, "place": "an fcc hollow (above no atom of the second layer)", "nearest_neighbours_A": "3 Ru at 2.33", "height_over_the_clean_slab's_outermost_atom_A": 1.66, "most_displaced_atom_of_the_slab": "Ru, by 0.21 Å", "adatom's_Bader_charge_e": -0.03, "adatom's_Hirshfeld_moment_muB": 0.0, "change_in_the_work_function_eV": -0.42, "atoms_around_the_adatom_A": "Ru 0.00 0.00 0.00; Ru 0.00 1.74 -1.55; Ru -1.51 -0.87 -1.55; Ru 1.51 -0.87 -1.55; Ru -2.74 1.58 -1.64; Ru 2.74 1.58 -1.64; Ru 0.00 -3.17 -1.64; Ir 0.00 -1.55 -3.75; Ir -1.34 0.77 -3.75; Ir 1.34 0.77 -3.75"}}, "clean_surface": {"work_function_eV": {"r²SCAN+rVV10": 5.29, "PBEsol": 5.3, "RPBE": 4.98}, "top_layer's_d_band_centre_from_the_Fermi_level_eV": {"r²SCAN+rVV10": {"Ru": -1.53}}}, "free_atom": {"moment_muB": {"r²SCAN+rVV10": 4.0, "PBEsol": 4.0, "RPBE": 4.0}}, "run_times": ["r²SCAN+rVV10 relaxation of a bulk metal in the DFT code (1 atoms): 12 s on 8 vCPUs (AMD EPYC).", "r²SCAN+rVV10 relaxation of a clean slab (64 atoms): 967 s on 16 vCPUs (AMD EPYC).", "search for sites and paths on the learned potential PET-MAD-S v1.6.0 (65 atoms): 525 s on 8 vCPUs (AMD EPYC).", "r²SCAN+rVV10 single points that steer the search in the DFT code, 2 runs (65 atoms): 327 to 617 s each on 16 vCPUs (Intel Xeon).", "search for sites and paths on the learned potential PET-OMAD-S v1.0.0, corrected to the DFT points so far, 2 runs (65 atoms): 70 to 107 s each on 8 vCPUs (Intel Xeon).", "r²SCAN+rVV10 points that settle a minimum, and its search for lower states, in the DFT code, 2 runs (65 atoms): 607 to 2,021 s each on 16 vCPUs (AMD EPYC, Intel Xeon).", "r²SCAN+rVV10 points that settle a saddle, and its search for lower states, in the DFT code (65 atoms): 1,071 s on 16 vCPUs (Intel Xeon).", "r²SCAN+rVV10 single point of a clean slab, with the search for lower states, in the DFT code (64 atoms): 1,285 s on 16 vCPUs (AMD EPYC).", "r²SCAN+rVV10 states of a free atom in the DFT code (1 atoms): 60 s on 8 vCPUs (AMD EPYC).", "r²SCAN+rVV10 single points for the adatom's vibrations in the DFT code, 2 runs (65 atoms): 483 to 1,161 s each on 16 vCPUs (AMD EPYC, Intel Xeon).", "PBEsol relaxation of a bulk metal in the DFT code (1 atoms): 8 s on 8 vCPUs (AMD EPYC).", "PBEsol relaxation of a clean slab, 2 runs (64 atoms): 16 to 181 s each on 16 vCPUs (AMD EPYC).", "PBEsol single point of a clean slab, with the search for lower states, in the DFT code (64 atoms): 366 s on 16 vCPUs (AMD EPYC).", "PBEsol states of a free atom in the DFT code (1 atoms): 14 s on 8 vCPUs (AMD EPYC).", "PBEsol points that settle a minimum, and its search for lower states, in the DFT code (65 atoms): 536 s on 16 vCPUs (Intel Xeon).", "PBEsol points that settle a saddle, and its search for lower states, in the DFT code (65 atoms): 489 s on 16 vCPUs (AMD EPYC).", "RPBE relaxation of a bulk metal in the DFT code (1 atoms): 9 s on 8 vCPUs (AMD EPYC).", "RPBE relaxation of a clean slab, 2 runs (64 atoms): 21 to 223 s each on 16 vCPUs (AMD EPYC).", "RPBE single point of a clean slab, with the search for lower states, in the DFT code (64 atoms): 297 s on 16 vCPUs (AMD EPYC).", "RPBE states of a free atom in the DFT code (1 atoms): 16 s on 8 vCPUs (AMD EPYC).", "RPBE points that settle a minimum, and its search for lower states, in the DFT code (65 atoms): 438 s on 16 vCPUs (Intel Xeon).", "RPBE points that settle a saddle, and its search for lower states, in the DFT code (65 atoms): 366 s on 16 vCPUs (AMD EPYC)."]}